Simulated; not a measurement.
{"formula": "Ni2Rh4IrPt", "space_group": "P4/mmm", "property": "electric field gradients and quadrupole couplings", "method": {"name": "r²SCAN", "program": "our DFT code", "known_error": "These runs use our DFT code's usual PAW data, as the ground state did."}, "notes": ["The gradients are for atoms at rest. Vzz is the tensor's principal value of largest size. A coupling is the size of eQVzz/h, for the isotope's tabulated quadrupole moment Q (Stone, IAEA, INDC(NDS)-0833, 2021). A site's number counts its element's sites in the structure's order.", "Spin–orbit coupling is left out, which can move the gradients at and beside Ir and Pt. In our tests it moved some heavy elements' by next to nothing, and Bi's in Bi₂Se₃ by over half.", "We haven't compared a gradient at Pt with measurement, so the known error doesn't cover it.", "The gradients are those of the magnetic state, whose order, uneven filling of the orbitals or slight distortion can give a site a gradient or an asymmetry that the structure's symmetry forbids. Where it makes a site's atoms differ, the largest is given. An NQR line leaves out the hyperfine field of that order, which would split it.", "The remaining notes are on the crystal's structure and ground state.", "r²SCAN can give a metal moments that are too large, or that the real one lacks, and can choose the wrong order."], "caution": "Some of these results are doubtful; see the notes after them.", "structure": {"cell": {"a": 3.757, "c": 7.561}, "sites": [["Ni", "1a", 0, 0, 0], ["Ni", "1d", 0.5, 0.5, 0.5], ["Rh", "4i", 0, 0.5, 0.255], ["Ir", "1b", 0, 0, 0.5], ["Pt", "1c", 0.5, 0.5, 0]], "relaxed_in": "r²SCAN", "starting_structure": "a calculated one from the Alexandria database"}, "values": {"sites": {"Ni1": {"Vzz_1e21_V_per_m2": -3.88, "asymmetry": 0.0, "isotope": "61Ni", "quadrupole_coupling_size_MHz": 15.2, "highest_NQR_line_MHz": 7.6}, "Ni2": {"Vzz_1e21_V_per_m2": -1.09, "asymmetry": 0.0, "isotope": "61Ni", "quadrupole_coupling_size_MHz": 4.26, "highest_NQR_line_MHz": 2.13}, "Rh": {"Vzz_1e21_V_per_m2": -0.45, "asymmetry": 0.1}, "Ir": {"Vzz_1e21_V_per_m2": -4.63, "asymmetry": 0.0, "Vzz_axis": "along c", "isotope": "191Ir", "quadrupole_coupling_size_MHz": 91.4, "highest_NQR_line_MHz": 45.7}, "Pt": {"Vzz_1e21_V_per_m2": -2.59, "asymmetry": 0.0}}}, "ground_state": {"method": "r²SCAN", "program": "our DFT code", "energy_above_hull_meV_per_atom": 35, "magnetic_order": "ferromagnetic"}, "notes_on_the_results": {"notes": ["By Löwdin's projections in our DFT code, Ir's d orbitals hold 7.86 electrons, and dxy + dx²−y² − (dxz + dyz)/2 − dz² is +0.05, with z along the axis of Vzz. These counts move charge from anions to cations, so they compare only between sites with like neighbours, and to about 0.03 electron. A positive imbalance makes Vzz more positive, but uneven p orbitals, which aren't counted, often outweigh it.", "The gradient at Pt is what is left of large parts that cancel.", "The gradient at Ir is less sure than the known error says.", "The gradient at Ni1 and Ni2 is less sure than the known error says. In our repeats of gradients over 0.3 × 10²¹ V/m² that passed our other checks, our DFT code's and VASP's sizes differed by over a quarter at 17 of 48 sites of Ni, against 4% of the sites of most other elements.", "At Ni1, Ni2, Rh and Pt, a coarser mesh of k-points may change the gradient by up to a quarter, or by 0.04 × 10²¹ V/m² where it is small."]}, "run_times": {"this_property": ["Our DFT code, r²SCAN single point with electric field gradients (8 atoms, 3,584 k-points, spin-polarised): 45 s on 16 vCPUs (Intel Xeon).", "Our DFT code, r²SCAN single point with electric field gradients on a coarser k-mesh as a check (8 atoms, 1,728 k-points, spin-polarised): 98 s on 4 vCPUs (Intel Xeon).", "Our DFT code, r²SCAN single point (8 atoms, 800 k-points, spin-polarised): 1.7 min on 4 vCPUs (AMD EPYC).", "Together these used 25 vCPU-minutes."]}}